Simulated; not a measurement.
{"formula": "K2BaI4", "space_group": "C2/m", "property": "relaxed structure and formation energy", "method": {"name": "r²SCAN+rVV10", "program": "our DFT code"}, "notes": ["A learned potential took the relaxation's first steps, and DFT finished it. No distortion of lower symmetry was looked for, except any that an order of spins or orbitals brings, so the crystal may be unstable against one.", "The values with spin–orbit coupling rest on a further run, with no atom moved. All the others leave it out. In our tests on six compounds, our DFT code and VASP differed by 0.01 eV per atom on average in the coupling's effect on the formation energy.", "The hull is built from a list of measured and predicted phases of these elements, in the same method. Most of those were relaxed by a learned potential and then loosely by DFT, which in a few left the potential's cell as it was.", "A label such as I1 counts that element's sites, in the structure's order.", "The formation energy is relative to bcc K, bcc Ba and solid I₂.", "Our list of phases has no other structure of this formula, so none was compared.", "The gap of a halide in r²SCAN+rVV10 is typically 25 to 35% too narrow, by our tests.", "With spin–orbit coupling a gap in r²SCAN+rVV10 is usually too narrow, so it needn't be nearer the real one than the gap without."], "structure": {"cell": {"a": 16.835, "b": 5.012, "c": 8.989, "beta": 115.5}, "sites": [["K", "4i", 0.2929, 0, 0.3101], ["Ba", "2a", 0, 0, 0], ["I", "4i", 0.1108, 0, 0.4139], ["I", "4i", 0.3533, 0, 0.9804]], "relaxed_in": "r²SCAN+rVV10", "before_relaxation": {"source": "a calculated one from the Alexandria database", "space_group": "C2/m", "cell": {"a": 17.603, "b": 5.13, "c": 9.064, "beta": 115.68}, "sites": [["K", "4i", 0.2901, 0, 0.3091], ["Ba", "2a", 0, 0, 0], ["I", "4i", 0.1154, 0, 0.4157], ["I", "4i", 0.3608, 0, 0.9917]]}}, "values": {"formation_energy_eV_per_atom": -1.788, "energy_above_hull_meV_per_atom": 78, "cohesive_energy_eV_per_atom": 3.2, "band_gap_eV": 3.91, "gap_is_direct": false, "least_direct_gap_eV": 4.04, "density_g_per_cm3": 3.51, "volume_Å3_per_atom": 48.89, "magnetic_order": "none", "formation_energy_with_spin_orbit_eV_per_atom": -1.772, "band_gap_with_spin_orbit_eV": 3.66, "least_direct_gap_with_spin_orbit_eV": 3.83, "dimensions_of_bonding": 3, "is_polar": false, "nearest_neighbours_Å": {"Ba–I": 3.37, "K–I": 3.41}, "neighbours": {"K": "6 I at 3.41 to 3.69 Å [KI₆ octahedron, angles 76 to 113°]", "Ba": "6 I (2 at 3.37 and 4 at 3.47 Å) [BaI₆ octahedron, angles 84 to 96°]", "I1": "1 Ba at 3.37 Å and 3 K (2 at 3.41 and 1 at 3.57 Å)", "I2": "2 Ba at 3.47 Å and 3 K (1 at 3.52 and 2 at 3.69 Å)"}, "lowest_mixture_of_other_formulas": [{"formula": "KI", "space_group": "Fm-3m", "share_of_atoms": 0.571, "formation_energy_eV_per_atom": -1.693, "structure_is_from": "the Materials Project"}, {"formula": "BaI2", "space_group": "Pnma", "share_of_atoms": 0.429, "formation_energy_eV_per_atom": -2.096, "structure_is_from": "the Materials Project"}], "energy_above_that_mixture_meV_per_atom": 78}, "measured": ["Measured on K2BaI4 (I-43d): density 4.12 g/cm³ (Eu2+-doped).", "Measured on K2BaI4 (I-43d): density 4.12 g/cm³ (Eu-doped)."], "notes_on_the_results": {"notes": ["Through its 6 I, Ba shares edges with 2 Ba. That count leaves out K.", "The relaxed crystal is itself among the listed phases, one from Alexandria.", "No moments survive from a start with parallel spins.", "The band gap is indirect, from a point near k = (0, 0.18, 0) to the zone-boundary point k = (1, 0, 0). The least direct gap lies at the zone-boundary point k = (1, 0, 0). Here k is in the reciprocal axes of the conventional cell."], "on_the_method": {"known_error": "On compounds with a large volume per atom in our tests, it missed measured formation enthalpies by 0.06 eV per atom and volumes by 1.7% on average. Its competing phases and elements may have used any of our builds. Put on one zero, their energies agreed within 0.13 meV per atom in nine of ten, but about one magnetic run in fifty ended in another state."}}, "run_times": {"relaxation_and_ground_state": ["The learned potential PET-MAD, first guess at the structure, which DFT may not use (7 atoms): 11 s on 4 vCPUs (Intel Xeon).", "Our DFT code, r²SCAN+rVV10 single point, 2 runs (7 atoms): 10 s (24 k-points) and 11 s (36 k-points, spin-polarised) on 4 vCPUs (Intel Xeon).", "Our DFT code, r²SCAN+rVV10 relaxation, 2 runs (7 atoms): 11 s (36 k-points, 7 steps) and 25 s (120 k-points, 5 steps) on 16 vCPUs (Intel Xeon).", "Our DFT code, r²SCAN+rVV10 single point with band energies (7 atoms, 36 k-points, bands at 86 k-points): 14 s on 16 vCPUs (Intel Xeon).", "Our DFT code, r²SCAN+rVV10 single point with band energies, 2 runs (7 atoms, 36 k-points): 11 s (bands at 15 k-points) and 13 s (bands at 24 k-points) on 4 vCPUs (Intel Xeon).", "Our DFT code, r²SCAN+rVV10+SOC single point with band energies, 2 runs (7 atoms, 24 k-points): 7 s (bands at 11 k-points) and 13 s (with a search for the band edges over many further k-points) on 16 vCPUs (Intel Xeon).", "Together these used 22 vCPU-minutes."]}}